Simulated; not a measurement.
{"property": "energy of a planar fault", "host": "InP", "host_structure": "zinc-blende", "fault": "coherent twin boundary on (1 1 1)", "condition": "−3% of normal strain", "series": ["The coherent twin boundary on (1 1 1) in zinc-blende InP, by normal strain"], "definition": "The energy is the excess over the perfect crystal, for each unit of the fault's area. The twin is a rotated one, which keeps the crystal's polarity. The strain lies along the normal, with the plane's lattice held. Every functional's energy is at r²SCAN's constant normal stress, and counts the work done against that, which is most of the strain's effect, so their agreement on it says little.", "method": "r²SCAN, with plane waves and PAW, in a periodic cell of 44 atoms with no vacuum, and two boundaries in its 73 Å. The stacking defines the structure, so none was searched for. The atoms and the cell relaxed along the normal, keeping the threefold symmetry. The plane waves faded out smoothly about a cutoff of 360 eV, with Gaussian smearing of 0.01 eV, and energies are taken to zero width. It was relaxed on 7×7×1 k-points, and its energy is on 11×11×1. The DFT code's search for lower electronic states ran on each final structure, and included magnetic ones. HSE06, PBEsol and LDA repeated it as single points on r²SCAN's structures, at 300, 300 and 300 eV. The structures were scaled by 0.995 for PBEsol and 0.987 for LDA, which brings the pure host to that functional's own volume. HSE06 took the coarser mesh, and its energies add r²SCAN's change from that to the finer one. TASK gave band edges alone. There is no spin–orbit coupling, and no vibration or temperature. Neighbours are listed out to 3.12 Å, or to 1.22 times the nearest one's distance if that is more.", "known_errors": "Against measured intrinsic, I2 and single Shockley faults in 20 semiconductors, the median error was 10% (6 mJ/m²) in r²SCAN, 11% in HSE06, 18% in PBEsol and 29% in LDA. r²SCAN missed by a factor of 1.7 to 4.6 in ZnO, where it was low, and in GaN, InN, BeO, ZnS and ZnSe, where it was high. Other stackings' energies weren't checked. Cells half as long again moved 14 faults' energies by 1.2 mJ/m² (0.5%) on average, and at most by 9 (2.5%). The effect of strain or of carriers hasn't been checked against measurements.", "fault_energy_mJ_per_m2": {"r2SCAN": 13.5, "HSE06": 11.1, "PBEsol": 12.4, "LDA": 14.2}, "agreement": "The methods agree on the sign. They span 3.1, or 24% of their mean size.", "band_edges": {"about": "These are one-electron levels of the repeated cell, with no exciton. Each shift is from the perfect crystal's edge, aligned by the atoms' potentials midway between faults, and a narrowing over the gap means that the bands overlap. r²SCAN looked for the edges at the crystal's valleys and along lines of the plane's zone, and the other functionals took its best k-points, which are in the cell's first two reciprocal vectors. A share is a level's within 4 Å of a fault's middle, where 18% of the atoms lie. A level that the fault binds weakly or repels depends on the faults' spacing, and on the field that their steps of potential leave between them. A shift away from the gap comes from the repetition, and a lone fault has none. Against 12 measured falls of an exciton's energy at stacking faults, HSE06's narrowing had a median error of 23% (0.03 eV). It was within 15% for six of seven faults in 4H-SiC and 78% too large for the (4,1) fault, and 31 to 52% too small in GaN, ZnO and GaAs. Other boundaries' levels weren't checked. Cells half as long again moved five narrowings by 0.02 eV (14%) on average, and more than doubled 3C-SiC's, which is polar.", "HSE06": {"perfect_gap_eV": 1.378, "narrowing_eV": -0.018, "last_filled_level": {"shift_eV": -0.006, "share_near_a_fault": 0.18, "k_in_the_plane": [0.0, 0.0]}, "first_empty_level": {"shift_eV": 0.012, "share_near_a_fault": 0.15, "k_in_the_plane": [0.0, 0.0]}}, "r2SCAN": {"perfect_gap_eV": 1.05, "narrowing_eV": -0.018, "last_filled_level": {"shift_eV": -0.006, "share_near_a_fault": 0.18, "k_in_the_plane": [0.0, 0.0]}, "first_empty_level": {"shift_eV": 0.012, "share_near_a_fault": 0.15, "k_in_the_plane": [0.0, 0.0]}}, "TASK": {"perfect_gap_eV": 1.834, "narrowing_eV": -0.019, "last_filled_level": {"shift_eV": -0.006, "share_near_a_fault": 0.18, "k_in_the_plane": [0.0, 0.0]}, "first_empty_level": {"shift_eV": 0.013, "share_near_a_fault": 0.13, "k_in_the_plane": [0.0, 0.0]}}, "agreement_on_the_narrowing": "The methods agree on the sign. They span 0.001, or 5% of their mean size."}, "rise_in_an_electron's_potential_energy_across_the_fault_towards_the_cation_face_eV": {"r2SCAN": 0.018, "HSE06": 0.023, "PBEsol": 0.015, "LDA": 0.01}, "at_the_fault_r2SCAN": {"energy_for_each_cell_of_the_plane_meV": 12.7, "area_of_that_cell_ang2": 15.11, "on_the_coarser_mesh_mJ_per_m2": 13.4, "expansion_along_the_normal_ang": 0.012, "layers_by_cubic_or_hexagonal_stacking": "ccccchcccccccccchccccc", "nearest_inequivalent_atoms": [{"element": "P", "height_ang": -5.37, "stacking": "cubic", "neighbours_ang": "1 In at 2.519, 3 In at 2.537", "bader_charge_e": -0.98}, {"element": "In", "height_ang": -4.58, "stacking": "cubic", "neighbours_ang": "1 P at 2.518, 3 P at 2.537", "bader_charge_e": 0.98}, {"element": "P", "height_ang": -2.06, "stacking": "cubic", "neighbours_ang": "1 In at 2.518, 3 In at 2.540", "bader_charge_e": -0.98}, {"element": "In", "height_ang": -1.26, "stacking": "hexagonal", "neighbours_ang": "1 P at 2.526, 3 P at 2.540", "bader_charge_e": 0.98}, {"element": "P", "height_ang": 1.26, "stacking": "hexagonal", "neighbours_ang": "1 In at 2.526, 3 In at 2.537", "bader_charge_e": -0.98}, {"element": "In", "height_ang": 2.05, "stacking": "cubic", "neighbours_ang": "1 P at 2.518, 3 P at 2.537", "bader_charge_e": 0.98}, {"element": "P", "height_ang": 4.57, "stacking": "cubic", "neighbours_ang": "1 In at 2.518, 3 In at 2.537", "bader_charge_e": -0.98}, {"element": "In", "height_ang": 5.36, "stacking": "cubic", "neighbours_ang": "1 P at 2.519, 3 P at 2.537", "bader_charge_e": 0.98}]}, "perfect_crystal_r2SCAN": {"space_group": "F-43m (216)", "unstrained_cell_to_which_the_indices_refer": {"a_ang": 5.907, "b_ang": 5.907, "c_ang": 5.907, "alpha": 90.0, "beta": 90.0, "gamma": 90.0}, "bulk_modulus_at_fixed_shape_and_sites_GPa": 68, "unstrained_gap_eV": 1.03, "stress_xx_yy_zz_GPa_tension_positive": [-1.3, -1.3, -4.0], "atoms": [{"element": "P", "neighbours_ang": "1 In at 2.519, 3 In at 2.537", "bader_charge_e": -0.98}, {"element": "In", "neighbours_ang": "1 P at 2.519, 3 P at 2.537", "bader_charge_e": 0.98}]}, "structure_r2SCAN": {"space_group": "P6_3mc (186)", "cell_ang": [[4.177, 0.0, 0.0], [2.088, 3.617, 0.0], [0.0, 0.0, 72.801]], "atoms_ang": ["In 0.000 0.000 -0.013", "P 0.000 0.000 2.506", "In 4.177 2.411 3.295", "P 4.177 2.411 5.814", "In 2.088 1.206 6.603", "P 2.088 1.206 9.122", "In 0.000 0.000 9.911", "P 0.000 0.000 12.430", "In 4.177 2.411 13.219", "P 4.177 2.411 15.737", "In 2.088 1.206 16.534", "P 2.088 1.206 19.060", "In 4.177 2.411 19.849", "P 4.177 2.411 22.367", "In 0.000 0.000 23.156", "P 0.000 0.000 25.675", "In 2.088 1.206 26.464", "P 2.088 1.206 28.983", "In 4.177 2.411 29.772", "P 4.177 2.411 32.291", "In 0.000 0.000 33.080", "P 0.000 0.000 35.599", "In 2.088 1.206 36.388", "P 2.088 1.206 38.907", "In 4.177 2.411 39.696", "P 4.177 2.411 42.215", "In 0.000 0.000 43.004", "P 0.000 0.000 45.523", "In 2.088 1.206 46.312", "P 2.088 1.206 48.831", "In 4.177 2.411 49.620", "P 4.177 2.411 52.138", "In 0.000 0.000 52.935", "P 0.000 0.000 55.461", "In 4.177 2.411 56.249", "P 4.177 2.411 58.768", "In 2.088 1.206 59.557", "P 2.088 1.206 62.076", "In 0.000 0.000 62.865", "P 0.000 0.000 65.384", "In 4.177 2.411 66.173", "P 4.177 2.411 68.692", "In 2.088 1.206 69.481", "P 2.088 1.206 72.000"]}, "run_times": ["r²SCAN relaxation of the perfect crystal, in the DFT code (2 atoms): 7 s on 8 vCPUs (AMD EPYC).", "r²SCAN relaxation of a fault, with single points of it and of the perfect crystal, in the DFT code (44 atoms): 176 s on 16 vCPUs (AMD EPYC).", "HSE06 single points on r²SCAN's structures, in the DFT code (44 atoms): 747 s on 16 vCPUs (Intel Xeon).", "PBEsol search for the perfect crystal's volume, in the DFT code (2 atoms): 4 s on 8 vCPUs (AMD EPYC).", "PBEsol single points on r²SCAN's structures, in the DFT code (44 atoms): 216 s on 16 vCPUs (Intel Xeon).", "LDA search for the perfect crystal's volume, in the DFT code (2 atoms): 4 s on 8 vCPUs (AMD EPYC).", "LDA single points on r²SCAN's structures, in the DFT code (44 atoms): 119 s on 16 vCPUs (AMD EPYC).", "TASK single points on r²SCAN's structures, in the DFT code (44 atoms): 261 s on 16 vCPUs (AMD EPYC)."]}